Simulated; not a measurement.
{"formula": "RbNa2MoF6", "space_group": "Pnnm", "property": "band gap", "method": {"name": "HSE06, without phonons or spin–orbit coupling", "program": "dft", "known_error": "In our one test on a magnet of a 4d or 5d metal HSE06's gap was about 2 eV wider than the measured one, and in 44 magnetic insulators of 3d metals it missed by 0.7 eV on average."}, "notes": ["The least direct gap is taken within one spin.", "Excitations within a partly filled d shell can absorb light far below this gap.", "An atomic sphere holds only a third to three quarters of a 4d or 5d ion's spin.", "Coordinates of k are in the reciprocal axes of the conventional cell.", "The remaining notes are on the crystal's structure and ground state.", "The gap in r²SCAN+U may be too narrow, but a U on Mo or W can also open a gap in a crystal that is really a metal.", "r²SCAN+U can choose the wrong magnetic order, or give one to a crystal that really has none."], "caution": "The crystal's structure or ground state is in some doubt; see the notes after the results.", "values": {"band_gap_eV": 3.81, "gap_type": "between opposite spins", "valence_top_at": "zone-boundary point k = (0.5, 0, 0.5)", "conduction_bottom_at": "Γ", "least_direct_gap_eV": 3.94, "least_direct_gap_at": "Γ", "sizes_of_the_largest_moments_within_atomic_spheres_μB": {"Mo": 1.71}}, "structure": {"cell": {"a": 5.927, "b": 6.304, "c": 8.422}, "sites": [["Rb", "2a", 0, 0, 0], ["Na", "4f", 0, 0.5, 0.211], ["Mo", "2b", 0, 0, 0.5], ["F", "4g", 0.1873, 0.3654, 0], ["F", "8h", 0.1406, 0.1999, 0.3294]], "relaxed_in": "r²SCAN+U (U = 2.7 eV on Mo)", "starting_structure": "a calculated one from the Alexandria database"}, "ground_state": {"method": "r²SCAN+U", "program": "dft", "energy_above_hull_meV_per_atom": 52, "band_gap_eV": 3.79, "magnetic_order": "ferromagnetic", "kind_of_order_is_decided_in_this_method": false}, "notes_on_the_results": {"notes": ["The valence top is in the majority spin, and the conduction bottom in the other.", "The remaining notes are on the crystal's structure and ground state.", "The crystal's relaxation moved far from the starting structure.", "The crystal's relaxation began in space group P2_1/c with 20 atoms in the primitive cell, and ended within 0.03 Å of the higher symmetry of space group Pnnm.", "The magnetic order is undecided, since the lowest states are too close to rank with confidence."]}, "run_times": {"this_property": ["HSE06 single point with band energies (20 atoms, 24 k-points, bands at 4 k-points, spin-polarised): 80 s on 16 vCPUs (Intel Xeon).", "PBEsol+U single point (20 atoms, 8 k-points, spin-polarised): 11 s on 4 vCPUs (Intel Xeon).", "HSE06 single point (20 atoms, 24 k-points, spin-polarised): 25 s on 16 vCPUs (Intel Xeon).", "Together these used 29 vCPU-minutes."]}}